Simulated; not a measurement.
{"formula": "Rb2AgBrF3", "space_group": "Amm2", "property": "magnetic ground state among collinear orders", "method": {"name": "r²SCAN", "program": "dft", "known_error": "On insulators without a U in our tests, it told rightly whether a magnet has a net moment or is an antiferromagnet in 124 of 135, missed measured ordered moments by 0.4 μB on average, and gave an order to 9 of 22 that really have none. Its competing phases and elements may have used any of our builds. Put on one zero, their energies agreed within 0.13 meV per atom in nine of ten, but about one magnetic run in fifty ended in another state."}, "notes": ["The moments are spins alone, and a site's is that within a sphere whose radius is about 0.4 of its atom's shortest bond.", "A label such as F1 counts that element's sites, in the structure's order."], "caution": "Some of these results are doubtful; see the notes after them.", "values": {"magnetic_order": "antiferromagnetic", "kind_of_order_is_decided_in_this_method": true, "net_moment_μB_per_formula_unit": 0.0, "site_moments_μB": {"Ag": [0.45, -0.45], "Br": [0.14, -0.14], "F1": [0.09, -0.09], "F2": [0.12, -0.12]}, "list_of_orders": [{"order": "the ground state's order (spins opposed in all of the Ag–Ag pairs at 3.78 Å and half at 6.69 Å)", "energy_meV_per_magnetic_atom": -9.1}, {"order": "spins opposed in none of the Ag–Ag pairs at 3.78 Å and half at 6.69 Å", "energy_meV_per_magnetic_atom": -8.0}, {"order": "spins opposed in all of the Ag–Ag pairs at 3.78 Å and all at 6.69 Å", "energy_meV_per_magnetic_atom": -2.7}, {"order": "spins opposed in none of the Ag–Ag pairs at 3.78 Å and all at 6.69 Å", "energy_meV_per_magnetic_atom": -1.5}, {"order": "parallel spins", "energy_meV_per_magnetic_atom": 0}]}, "structure": {"cell": {"a": 3.781, "b": 10.711, "c": 8.031}, "sites": [["Rb", "4d", 0, 0.2005, 0], ["Ag", "2b", 0.5, 0, 0.3031], ["Br", "2b", 0.5, 0, 0.6136], ["F", "2b", 0.5, 0, 0.0408], ["F", "4e", 0.5, 0.1939, 0.2828]], "relaxed_in": "r²SCAN", "starting_structure": "a calculated one from the Open Quantum Materials Database"}, "ground_state": {"method": "r²SCAN", "program": "dft", "energy_above_hull_meV_per_atom": 26}, "notes_on_the_results": {"notes": ["By their coarse meshes of k-points, the list's energies can be several meV off.", "Spins are opposed in all of the Ag–Ag pairs at 3.78 Å. The spins form alternating (111) layers, 3.3 Å apart.", "This is the lowest state found from seven collinear starts. The list's distances and energies, per Ag, are from rougher runs with fewer k-points, on the structure relaxed from parallel spins. With the full k-points, and relaxed only where that promised a gain, this state lies 9.1 meV per Ag below parallel spins. Relaxing this order promised next to no gain, so its structure is the one to which the parallel start relaxed. The list leaves out further states, from −1.1 up.", "Without a U, the gap in r²SCAN of a compound with moments on an open d shell can be several times too narrow."]}}